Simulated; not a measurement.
{"formula": "CsCrSnCl6", "space_group": "P312", "property": "magnetic ground state among collinear orders", "method": {"name": "r²SCAN+U+rVV10 (U = 1 eV on Cr)", "program": "dft", "known_error": "On oxides and halides with a U in our tests, it told rightly whether a magnet has a net moment or is an antiferromagnet in 158 of 184, missed measured ordered moments by 0.3 μB on average, and gave an order to 10 of 11 that really have none. Its competing phases and elements may have used any of our builds. Put on one zero, their energies agreed within 0.13 meV per atom in nine of ten, but about one magnetic run in fifty ended in another state."}, "notes": ["The moments are spins alone, and a site's is that within a sphere whose radius is about 0.4 of its atom's shortest bond.", "The values with spin–orbit coupling rest on a further run, with no atom moved and the spins started along c. All the others leave it out.", "In our tests on five chlorides and bromides, the gap in r²SCAN with a U was up to 1.5 eV too narrow."], "caution": "Some of these results are doubtful; see the notes after them.", "values": {"magnetic_order": "antiferromagnetic", "kind_of_order_is_decided_in_this_method": true, "net_moment_μB_per_formula_unit": 0.0, "site_moments_μB": {"Cr": [2.73, -2.73]}, "with_spin_orbit": {"sizes_of_spin_moments_μB": {"Cr": 2.73}}, "without_it_on_the_same_k_points": {"sizes_of_spin_moments_μB": {"Cr": 2.73}}, "list_of_orders": [{"order": "the ground state's order (spins opposed in 2/3 of the Cr–Cr pairs at 6.84 Å and all at 7.42 Å)", "energy_meV_per_magnetic_atom": -1.8}, {"order": "spins opposed in 2/3 of the Cr–Cr pairs at 6.84 Å and none at 7.42 Å", "energy_meV_per_magnetic_atom": -1.8}, {"order": "spins opposed in none of the Cr–Cr pairs at 6.84 Å and all at 7.42 Å", "energy_meV_per_magnetic_atom": 0.0}, {"order": "parallel spins", "energy_meV_per_magnetic_atom": 0}]}, "structure": {"cell": {"a": 6.844, "c": 7.421}, "sites": [["Cs", "1a", 0, 0, 0], ["Cr", "1d", "1/3", "2/3", 0.5], ["Sn", "1f", "2/3", "1/3", 0.5], ["Cl", "6l", 0.0507, 0.3903, 0.3124]], "relaxed_in": "r²SCAN+U+rVV10 (U = 1 eV on Cr)", "starting_structure": "a calculated one from the Alexandria database"}, "ground_state": {"method": "r²SCAN+U+rVV10", "program": "dft", "energy_above_hull_meV_per_atom": 82}, "notes_on_the_results": {"notes": ["By their coarse meshes of k-points, the list's energies can be several meV off.", "Spins are opposed in 2/3 of the Cr–Cr pairs at 6.84 Å and in all at 7.42 Å. The spins form alternating (101) layers, 4.6 Å apart. With its spins parallel, the net moment is 3.00 μB per formula unit, which counts the spin outside the spheres too.", "This is the lowest state found from five collinear starts. The list's distances and energies, per Cr, are from rougher runs with fewer k-points, on the structure relaxed from parallel spins. With the full k-points, and relaxed only where that promised a gain, this state lies 1.8 meV per Cr below parallel spins. Relaxing this order promised next to no gain, so its structure is the one to which the parallel start relaxed. The list leaves out the state without moments, which lies at +3079."]}}